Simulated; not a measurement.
{"formula": "CeYBiO2", "space_group": "I4mm", "property": "plasma frequency and Fermi velocity", "method": {"name": "r²SCAN", "program": "The DFT code and BoltzTraP2 26.3.1", "known_error": "In our tests on 28 metals, its plasma frequencies missed the measured ones by 13% in the median and were mostly too high, most of all in the magnets Fe and FeSn, at 1.7 and 2.6 times the measured."}, "notes": ["BoltzTraP2 interpolated the bands from 1183 irreducible k-points. The sums over the Fermi surface are at 300 K, without spin–orbit coupling. The plasma frequency is Drude's, unscreened. All electrons are taken to have one mean free path λ, which isn't calculated. Correlations that make electrons heavier are left out.", "These are the figures of the magnetic order that is given, and can change much with that order.", "Where Ce's 4f states lie at the Fermi level, their correlation can make the real velocity and plasma frequency far lower.", "The remaining notes are on the crystal's structure and ground state.", "r²SCAN leaves the 4f electron of trivalent Ce at the Fermi level, which can make an insulator a metal. A partly filled 4f shell has several states in r²SCAN, and a calculation can end in one that is up to 0.1 eV per atom above the lowest.", "Without a U, r²SCAN can turn an insulating oxide or halide with moments into a metal.", "r²SCAN can give a metal moments that are too large, or that the real one lacks, and can choose the wrong order."], "caution": "The crystal's structure or ground state is in some doubt; see the notes after the results.", "values": {"plasma_frequency_eV": 3.82, "rms_fermi_velocity_1e5_m_per_s": 4.62, "resistivity_times_mean_free_path_1e-16_ohm_m2": 22.8, "lowest_plasma_frequency_eV": 0.41, "highest_plasma_frequency_eV": 4.66, "resistivity_times_mean_free_path_along_best_axis_1e-16_ohm_m2": 15.3, "resistivity_times_mean_free_path_along_worst_axis_1e-16_ohm_m2": null, "spin_polarisation_of_current_percent": -27}, "structure": {"cell": {"a": 3.956, "c": 13.376}, "sites": [["Ce", "2a", 0, 0, 0], ["Y", "2a", 0, 0, 0.3289], ["Bi", "2a", 0, 0, 0.6666], ["O", "4b", 0, 0.5, 0.4105]], "relaxed_in": "r²SCAN", "starting_structure": "a calculated one from the Alexandria database"}, "ground_state": {"method": "r²SCAN", "program": "dft", "energy_above_hull_meV_per_atom": 9, "magnetic_order": "ferromagnetic", "kind_of_order_is_decided_in_this_method": false}, "notes_on_the_results": {"notes": ["The plasma frequency is 4.66 eV in the ab plane and 0.41 along c, with a root mean square of 3.82.", "The resistivity times λ is 15.3 × 10⁻¹⁶ Ω m² in the ab plane and 1100 along c, with a harmonic mean of 22.8. A product of over 999 isn't given as a value, since it is only rough, and the k-mesh's noise can make it far too low.", "The mean plasma frequency is 2.30 eV for the majority spin and 3.04 eV for the minority spin, which add in squares. In these sums the two spins have 0.47 and 0.08 states per eV and atom, with root-mean-square velocities of 3.01 and 9.75 × 10⁵ m/s. With one relaxation time, the current's spin polarisation is 27%, in favour of the minority spin.", "The remaining notes are on the crystal's structure and ground state.", "The magnetic order is undecided, since the lowest states are too close to rank with confidence."]}, "run_times": {"this_property": ["r²SCAN single point with band energies (5 atoms, 1,024 k-points, bands at 87 k-points, spin-polarised): 32 s on 4 vCPUs (Intel Xeon).", "r²SCAN single point with band energies, 6 runs (5 atoms, 1,024 k-points, spin-polarised): from 22 s (bands at 180 k-points) to 39 s (bands at 320 k-points) on 16 vCPUs (Intel Xeon), summing to 3.3 min.", "BoltzTraP2, band interpolation and Boltzmann transport, 4 runs (5 atoms, 6 bands): from 9 s (525 irreducible k-points) to 15 s (1,183 irreducible k-points) on 4 vCPUs, summing to 46 s.", "Together these used 58 vCPU-minutes."]}}